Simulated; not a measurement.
{"formula": "NaLi3GeO4", "space_group": "I4_1/a", "property": "band gap", "method": {"name": "HSE06, without phonons or spin–orbit coupling, but for the values that name the coupling", "program": "dft", "known_error": "In our tests on crystals other than halides to which it gave 4 to 6 eV, HSE06 missed 14 measured band gaps by 0.4 eV on average, nearly always too narrow, and 28 edges of absorption by as much, either way."}, "notes": ["HSE06's band edges were sought on its k-mesh, at points where the ground state's bands lie at or near their edges, and where its own levels pointed to a narrower gap. So a place that symmetry doesn't fix is usually taken from those bands, and is only rough.", "Coordinates of k are in the reciprocal axes of the conventional cell."], "structure": {"origin_choice": 2, "cell": {"a": 11.02, "c": 12.715}, "sites": [["Na", "16f", 0.227, 0.011, 0.408], ["Li", "16f", 0.0089, 0.1053, 0.3186], ["Li", "16f", 0.0219, 0.0933, 0.0563], ["Li", "16f", 0.0285, 0.0873, 0.5635], ["Ge", "16f", 0.0333, 0.0743, 0.8072], ["O", "16f", 0.0529, 0.4022, 0.9215], ["O", "16f", 0.0608, 0.421, 0.6955], ["O", "16f", 0.082, 0.4218, 0.1842], ["O", "16f", 0.0861, 0.4147, 0.4483]], "relaxed_in": "r²SCAN", "starting_structure": "a measured one from the Crystallography Open Database"}, "values": {"band_gap_eV": 5.64, "gap_type": "indirect, but nearly direct", "valence_top_at": "near k = (0, 0, 0.5)", "conduction_bottom_at": "Γ", "least_direct_gap_eV": 5.66, "least_direct_gap_at": "Γ", "band_gap_with_spin_orbit_eV": 5.64}, "ground_state": {"method": "r²SCAN", "program": "dft", "energy_above_hull_meV_per_atom": 0, "band_gap_eV": 4.56, "magnetic_order": "none"}, "notes_on_the_results": {"notes": ["At their nearest, the two edges' k-points lie 0.25 Å⁻¹ apart.", "Spin–orbit coupling doesn't change the gap in r²SCAN on this structure, and so is taken not to change HSE06's."]}, "run_times": {"this_property": ["HSE06 single point with band energies (72 atoms, 2×2×2 k-mesh, bands at 2 k-points): 28 s on 32 vCPUs (AMD EPYC).", "r²SCAN+SOC single point with band energies (72 atoms, 16 k-points, with a search for the band edges over many further k-points): 46 s on 16 vCPUs (AMD EPYC).", "Together these used 27 vCPU-minutes.", "Of these, the runs added for a study of the band edges with spin–orbit coupling (methods run: r²SCAN+SOC) used 12 vCPU-minutes.", "A calculation may also rest on runs that weren't added for it."]}}